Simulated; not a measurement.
{"formula": "AgF", "space_group": "Fm-3m", "property": "the optical frequencies, with the atoms that move in each", "method": {"name": "lattice dynamics at Γ, starting from the crystal as relaxed in vdW-DF2", "program": "VASP 6.6.1", "run_in": "vdW-DF2", "as_run": ["VASP calculated the vibrations at Γ from displacements in vdW-DF2, for the relaxed crystal."], "in_general": "The harmonic frequencies at the zone centre of the primitive cell are calculated in the ground state's own method and magnetic order, for a metal or an insulator. They leave out the longitudinal shift, anharmonicity and the rest of the zone, so they can't show that a crystal is stable. Against 15 or more crystals' measurements, r²SCAN's and HSE06's highest frequency was typically 2 or 3% off, more if soft. Our DFT code gives the force constants, or VASP the forces on displaced atoms, from which our own scripts take them. The scripts impose the crystal's symmetry and the acoustic sum rule, and find the modes."}, "notes": ["VASP calculated the vibrations at Γ from displacements in vdW-DF2, for the relaxed crystal."], "values": {"lowest_optical_vibration_at_Γ_in_cm⁻¹": 158, "highest_vibration_at_Γ_without_the_longitudinal_shift_in_cm⁻¹": 158}, "structure": {"cell": {"a": 5.119}, "sites": [["Ag", "4a", 0, 0, 0], ["F", "4b", 0.5, 0.5, 0.5]], "relaxed_in": "vdW-DF2", "starting_structure": "a measured one from the Crystallography Open Database"}, "notes_on_the_results": {"notes": ["Optical vibrations at Γ in cm⁻¹: 158 (×3). Its kinetic energy is 85% F and 15% Ag.", "Each element's frequency in cm⁻¹, if one of its atoms moved in every primitive cell, all in step, with the other atoms held, as a root mean square over sites and directions: Ag 61 and F 146. That leaves out the forces between an atom and its own copies, the nearest 3.6 Å away, so an atom that moved alone could be far faster. The root mean square of all the frequencies at Γ, with the three acoustic ones as zero, is 112 cm⁻¹."]}, "run_times": {"this_calculation": ["VASP, vdW-DF2 forces in one displaced cell for Γ phonons, 2 runs (2 atoms, 18×18×18 k-mesh): 69 to 72 s each on 16 vCPUs (AMD EPYC)."]}}